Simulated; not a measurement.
{"formula": "CdBeS2", "space_group": "Pna2_1", "property": "Pockels effect", "method": {"name": "r²SCAN perturbation theory for χ⁽²⁾, the Raman tensors, the Born charges and the vibrations at Γ, in a clamped cell at 0 K and at low optical frequency", "program": "The DFT code, with our own scripts for combining those by Veithen, Gonze and Ghosez's formula", "known_error": "In our tests on ten bulk crystals with gaps over 1.5 eV in r²SCAN, a main entry was typically 16% from the measured one and 0.6 to 1.3 times it, but three or four times off against films of AlN and GaN, and other entries were rougher."}, "notes": ["r is in Voigt's notation, with x, y and z along a, b and c. Symmetry gives the entries that aren't listed, and all change sign in the inverted crystal.", "Each largest value is over all polarisations of the light and directions of the field. The field's sense, which isn't given, is the one that makes r positive, and its parts' signs follow that.", "A field E changes the refractive index n by −n³rE/2.", "The remaining notes are on the crystal's structure and ground state.", "The gap in r²SCAN is typically 20 to 30% too narrow, by our tests."], "structure": {"cell": {"a": 6.443, "b": 7.657, "c": 6.196}, "sites": [["Cd", "4a", 0.0892, 0.1223, 0], ["Be", "4a", 0.0707, 0.6257, 0.0008], ["S", "4a", 0.0502, 0.596, 0.6592], ["S", "4a", 0.1111, 0.1543, 0.5927]], "relaxed_in": "r²SCAN", "starting_structure": "a calculated one from the Alexandria database"}, "values": {"largest_r_pm_per_V": 1.77, "largest_n3r_pm_per_V": 22.2, "largest_n3r_over_the_permittivity_along_the_field_pm_per_V": 2.44, "of_the_largest_r": {"light_polarised": "along c", "field": "along c", "electrons_part_pm_per_V": 1.6, "ions_part_pm_per_V": 0.17, "clamped_permittivity_along_the_field": 9.12, "vibrations_that_give_most": [{"frequency_cm-1": 156, "part_pm_per_V": 0.6, "kinetic_energy": "56% on S, 31% on Cd and 14% on Be"}, {"frequency_cm-1": 297, "part_pm_per_V": -0.31, "kinetic_energy": "97% on S"}, {"frequency_cm-1": 509, "part_pm_per_V": -0.26, "kinetic_energy": "88% on Be and 12% on S"}]}, "r_pm_per_V": {"r33": 1.77, "r23": -1.16, "r42": -0.94, "r51": -0.66, "r13": -0.45}, "electrons_parts_pm_per_V": {"r33": 1.6, "r23": -0.81, "r42": -0.81, "r51": -0.43, "r13": -0.45}, "ions_parts_pm_per_V": {"r33": 0.17, "r23": -0.35, "r42": -0.13, "r51": -0.23, "r13": 0.0}, "refractive_indices_for_light_polarised": {"along a": 2.267, "along b": 2.325, "along c": 2.322}}, "ground_state": {"method": "r²SCAN", "program": "dft", "energy_above_hull_meV_per_atom": 31, "magnetic_order": "none"}, "notes_on_the_results": {"notes": ["The electrons' response keeps r²SCAN's own gap, which is about 3.0 eV on its k-mesh, though a mesh can miss the band edges. The cell is clamped, as above its acoustic resonances, so the part that a piezoelectric strain adds is left out.", "The product n³r is largest for about the same light and field as r.", "The ratio of n³r to the clamped permittivity along the field is largest for about the same light and field as r."]}, "run_times": {"this_property": ["r²SCAN DFPT Raman tensors and χ⁽²⁾ with their ground state (16 atoms, 18 k-points, 4×4×4 k-mesh for the density and further k-points of its own for the field's response): 10 s on one H100 GPU.", "r²SCAN DFPT Γ-point phonons, permittivity and Born charges with their ground state (16 atoms, 36 k-points, further k-points of its own for the field's response): 2.8 min on 4 vCPUs (Intel Xeon 6975P-C).", "Together these used 11 vCPU-minutes and 10 s of an H100."]}}